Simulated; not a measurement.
{"material": "amorphous Al₅₀Ti₂₇Ta₁₇Hf₆ oxide", "family": "amorphous high-κ oxides", "design": {"base": "Al", "second": "Hf", "second_percent": 6, "third": "Ti", "third_percent": 27, "fourth": "Ta", "fourth_percent": 17, "nitrogen": 0}, "nominal_atomic_percent": {"Al": 17.64, "Hf": 2.12, "O": 64.73, "Ta": 6.0, "Ti": 9.52}, "method": "One cell of this glass, which learned potentials quenched from the melt and DFT then relaxed. One cell's values scatter about the glass's. Springs kept the hot anions from pairing. So fast a quench leaves more disorder than a real glass has, and the composition may really crystallise or unmix. VASP then calculated the cells in r²SCAN+rVV10 at one k-point, without spin. A cell counts as relaxed if no force is over 0.15 eV/Å. A learned potential proposes how the ions follow a strain or a field, and directions in which it slides are pinned. That can leave one cell's modulus a fifth too high. The moduli are Voigt's averages, an upper bound. Neighbours are counted within 1.32 times the cation's usual distance to its three nearest anions, and their means are over the cations. The mean bond length averages each kind of bond's median. The formation energy is from the elements' crystals and molecules, whose runs had their own cutoff and k-meshes, with no correction. The electrons' responses are plain r²SCAN's. The spectrum is of independent electrons on a finer mesh, with the empty bands raised by HSE06's shift. Tauc's line is fitted where α is 30,000 to 200,000 per cm, and no gap is given where it ends well below the cells' lowest transitions. The index is at 633 nm, from ε∞ in a finite field, with that spectrum's dispersion.", "check_against_measurements": {"summary": "Against measurements on dense films and bulk glasses of oxides and oxynitrides, this method's mean error, and its root-mean-square error in a change, were: density 1% low and 5% (45 cases); Young's modulus 18% low and 21% (29 cases); index 1% high and 3% (34 cases); dielectric constant κ 3% low and 37% (76 cases); Tauc gap 13% low and 23% (31 cases, and 1 with no value). Over amorphous materials of all sorts, they were 1% high and 2% for 50 bond lengths, and 1% high and 13% for 53 coordination numbers. No formation energy or thermal conductivity was compared.", "properties": {"density": {"bar": "met", "least_change_taken_as_resolved": "12%"}, "Young's modulus": {"bar": "missed, with an error in a change of 21% (23% among films), against a bar of 11% and 64% for predicting no change", "least_change_taken_as_resolved": "26%"}, "refractive index": {"bar": "missed, with an error in a change of 4.1% among films, against a bar of 3.5% and 19% for predicting no change", "least_change_taken_as_resolved": "7%"}, "dielectric constant κ": {"bar": "missed, with an error in a change of 37% (45% among films), against a bar of 15% and 90% for predicting no change", "least_change_taken_as_resolved": "57%"}, "Tauc gap": {"bar": "missed, with an error in a change of 23%, against a bar of 9% and 39% for predicting no change", "least_change_taken_as_resolved": "26%"}, "mean bond length": {"bar": "missed, with an error in a change of 2.7% among films, against a bar of 2% and 22% for predicting no change", "least_change_taken_as_resolved": "4%"}, "mean coordination number": {"bar": "missed, with an error in a change of 13% (15% among films), against a bar of 10% and 69% for predicting no change", "least_change_taken_as_resolved": "17%"}}}, "atoms_in_the_cell": {"Al": 18, "Hf": 2, "O": 64, "Ta": 6, "Ti": 9}, "density_g_per_cm3": 4.838, "youngs_modulus_gpa": 116.057, "mean_coordination": 5.143, "mean_bond_length_angstrom": 1.895, "formation_energy_ev_per_atom": -3.228, "static_dielectric_constant": 12.709, "refractive_index": 1.973, "tauc_gap_ev": 4.172, "bulk_modulus_gpa": 91.873, "shear_modulus_gpa": 45.002, "electronic_dielectric_constant": 3.756, "hse06_gap_between_levels_at_gamma_ev": 3.825, "failures": [], "structure_from_the_learned_potential": {"cubic_cell_side_angstrom": 10.535, "positions_angstrom": {"Al": [[9.331, 0.706, 4.765], [0.561, 9.407, 2.574], [0.055, 1.08, 0.512], [6.829, 9.126, 7.631], [2.736, 2.23, 3.792], [2.751, 7.898, 1.403], [6.486, 9.197, 4.542], [2.926, 0.645, 1.113], [8.305, 2.311, 2.103], [4.171, 4.567, 10.049], [2.014, 8.507, 8.64], [0.371, 0.781, 7.887], [6.33, 1.399, 4.618], [3.482, 9.679, 4.009], [6.782, 2.922, 9.654], [5.366, 9.971, 2.198], [4.258, 9.597, 7.039], [5.405, 0.309, 10.104]], "Hf": [[4.846, 6.412, 2.843], [4.747, 7.929, 9.676]], "O": [[2.792, 6.612, 2.828], [7.518, 7.78, 4.934], [1.623, 3.559, 4.106], [0.211, 8.084, 6.056], [8.038, 9.16, 10.202], [2.405, 0.676, 4.425], [1.44, 5.788, 5.786], [5.817, 9.269, 6.224], [7.58, 3.923, 8.42], [8.894, 1.308, 0.795], [6.838, 2.156, 3.099], [6.699, 6.975, 1.975], [1.224, 0.241, 1.504], [7.019, 9.535, 2.741], [4.472, 2.869, 3.999], [4.954, 8.271, 3.678], [6.983, 3.295, 0.856], [7.636, 0.255, 4.969], [5.453, 9.713, 8.662], [10.51, 0.633, 6.135], [0.768, 2.647, 0.238], [6.251, 5.378, 6.443], [9.399, 1.942, 8.191], [3.84, 3.509, 6.85], [4.888, 5.881, 9.101], [1.639, 1.978, 8.104], [3.632, 8.181, 7.975], [2.795, 8.595, 10.242], [5.398, 1.084, 1.296], [7.182, 5.641, 10.261], [3.241, 2.092, 2.076], [4.392, 4.342, 1.219], [8.308, 9.99, 7.78], [6.718, 7.497, 8.32], [6.867, 1.191, 9.513], [5.159, 0.13, 3.992], [5.072, 3.171, 9.338], [9.614, 3.387, 5.746], [6.222, 4.74, 2.801], [1.764, 5.569, 0.492], [1.835, 8.865, 3.757], [0.444, 5.448, 3.158], [2.731, 3.989, 9.293], [0.965, 7.112, 8.492], [4.281, 7.057, 0.954], [8.649, 5.244, 4.338], [3.541, 9.718, 2.056], [4.073, 5.316, 4.52], [9.891, 5.096, 0.199], [0.963, 7.943, 1.512], [10.429, 0.15, 9.546], [9.486, 9.382, 1.836], [3.628, 0.9, 9.987], [0.163, 4.495, 8.126], [8.945, 3.982, 2.269], [6.261, 2.663, 5.815], [1.44, 9.834, 7.613], [3.136, 9.246, 5.719], [10.309, 9.961, 4.089], [9.003, 6.819, 1.66], [8.884, 6.013, 7.048], [9.483, 2.034, 3.555], [4.071, 0.828, 7.268], [5.636, 9.28, 0.531]], "Ta": [[1.171, 9.638, 5.519], [3.444, 2.221, 8.274], [0.88, 4.273, 9.912], [7.65, 5.287, 1.512], [7.967, 8.519, 1.431], [5.195, 2.885, 2.16]], "Ti": [[8.526, 0.2, 9.378], [7.786, 6.171, 5.566], [2.174, 5.406, 4.208], [0.237, 6.511, 6.996], [6.641, 5.715, 8.44], [9.944, 3.898, 3.976], [5.065, 3.992, 5.674], [9.224, 3.567, 7.488], [0.311, 6.198, 1.501]]}}, "structure_relaxed_by_dft": {"cubic_cell_side_angstrom": 10.511, "positions_angstrom": {"Al": [[9.296, 0.706, 4.763], [0.544, 9.378, 2.569], [0.045, 1.069, 0.523], [6.821, 9.109, 7.614], [2.736, 2.222, 3.797], [2.749, 7.886, 1.394], [6.477, 9.182, 4.533], [2.916, 0.631, 1.109], [8.278, 2.304, 2.098], [4.16, 4.572, 10.044], [1.998, 8.496, 8.627], [0.374, 0.789, 7.868], [6.29, 1.402, 4.619], [3.478, 9.624, 3.994], [6.776, 2.918, 9.635], [5.359, 9.932, 2.198], [4.245, 9.572, 7.024], [5.409, 0.298, 10.086]], "Hf": [[4.832, 6.378, 2.821], [4.734, 7.903, 9.639]], "O": [[2.781, 6.591, 2.811], [7.517, 7.772, 4.918], [1.62, 3.55, 4.089], [0.202, 8.058, 6.032], [8.033, 9.135, 10.139], [2.39, 0.666, 4.416], [1.45, 5.763, 5.786], [5.801, 9.235, 6.21], [7.564, 3.922, 8.401], [8.858, 1.306, 0.783], [6.817, 2.151, 3.103], [6.684, 6.959, 2.0], [1.22, 0.24, 1.513], [7.01, 9.512, 2.744], [4.471, 2.835, 4.013], [4.93, 8.255, 3.651], [6.966, 3.278, 0.869], [7.602, 0.258, 4.963], [5.437, 9.686, 8.642], [10.474, 0.643, 6.125], [0.758, 2.638, 0.264], [6.238, 5.376, 6.434], [9.379, 1.943, 8.19], [3.837, 3.516, 6.839], [4.868, 5.867, 9.068], [1.632, 1.992, 8.102], [3.611, 8.155, 7.953], [2.791, 8.598, 10.218], [5.394, 1.067, 1.291], [7.142, 5.621, 10.249], [3.244, 2.077, 2.079], [4.384, 4.352, 1.24], [8.303, 9.976, 7.733], [6.702, 7.483, 8.303], [6.852, 1.187, 9.478], [5.14, 0.125, 3.981], [5.063, 3.171, 9.341], [9.614, 3.389, 5.731], [6.21, 4.712, 2.819], [1.763, 5.555, 0.489], [1.823, 8.831, 3.744], [0.436, 5.443, 3.16], [2.73, 3.984, 9.28], [0.933, 7.115, 8.49], [4.271, 7.035, 0.936], [8.603, 5.223, 4.291], [3.534, 9.688, 2.043], [4.069, 5.289, 4.497], [9.87, 5.104, 0.183], [0.962, 7.93, 1.498], [10.418, 0.147, 9.523], [9.459, 9.368, 1.808], [3.631, 0.903, 9.966], [0.159, 4.491, 8.098], [8.943, 3.966, 2.245], [6.257, 2.665, 5.82], [1.443, 9.824, 7.589], [3.128, 9.214, 5.703], [10.276, 9.942, 4.08], [8.974, 6.811, 1.656], [8.87, 5.998, 7.008], [9.452, 2.024, 3.546], [4.07, 0.829, 7.247], [5.66, 9.239, 0.534]], "Ta": [[1.171, 9.63, 5.505], [3.446, 2.22, 8.268], [0.875, 4.249, 9.883], [7.636, 5.273, 1.526], [7.931, 8.505, 1.405], [5.181, 2.866, 2.155]], "Ti": [[8.515, 0.206, 9.335], [7.767, 6.158, 5.537], [2.169, 5.399, 4.197], [0.237, 6.506, 6.977], [6.621, 5.702, 8.42], [9.927, 3.89, 3.96], [5.062, 3.992, 5.665], [9.205, 3.564, 7.464], [0.314, 6.188, 1.491]]}}, "run_times": ["melt and quench on the learned potential PET-MAD-S 1.6 (with VASP's single points, to correct its pressure), 6 runs (99 to 102 atoms): 6,152 to 9,066 s each on 4 vCPUs (AMD EPYC).", "r²SCAN+rVV10 relaxation in VASP, 6 runs (99 to 102 atoms): 182 to 917 s each on 16 vCPUs (AMD EPYC, Intel Xeon).", "r²SCAN response to a field in VASP, 4 runs (99 to 102 atoms): 1,060 to 1,883 s each on 16 vCPUs (AMD EPYC).", "r²SCAN+rVV10 force constants in VASP, 4 runs (99 to 102 atoms): 555 to 1,122 s each on 16 vCPUs (AMD EPYC, Intel Xeon).", "r²SCAN+rVV10 elastic constants in VASP, 5 runs (99 to 102 atoms): 892 to 1,820 s each on 16 vCPUs (AMD EPYC, Intel Xeon).", "HSE06 levels in VASP, 4 runs (99 to 102 atoms): 200 to 237 s each on 16 vCPUs (AMD EPYC).", "r²SCAN optical spectrum in VASP, 4 runs (99 to 102 atoms): 458 to 896 s each on 16 vCPUs (AMD EPYC).", "r²SCAN+rVV10 elastic constants in VASP, with no result: 804 s on 16 vCPUs (Intel Xeon)."]}